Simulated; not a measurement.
{"formula": "PdZr2S4", "space_group": "Fd-3m", "property": "optical response and colour of a metal", "method": {"name": "r²SCAN", "program": "dft", "known_error": "In our tests on 21 metals, its reflectance near 633 nm missed the measured one by 4 percentage points in the median, but by 19 to 28 in copper, TiN and AuAl₂, and in an earlier test by 38 in VN."}, "notes": ["The spectrum is that of independent particles, without local fields or spin–orbit coupling. The free electrons' damping isn't calculated, but taken as 0.1 eV. The transitions between bands are smeared by 0.1 eV, and their lifetimes, which would smooth peaks and dips, are left out.", "A reflectance is a flat surface's at normal incidence, and the colour is that of its mirror reflection in daylight. They and ε are means over polarisations. The film is free-standing and has that mean ε, and the sunlight is AM1.5G. The sphere is far smaller than the wavelength, and a value for a range is a mean over photon energy. The dip is the lowest clear local minimum from 390 to 750 nm, and its place is only rough."], "caution": "Some of these results are doubtful; see the notes after them.", "structure": {"origin_choice": 2, "cell": {"a": 10.544}, "sites": [["Pd", "8a", 0.125, 0.125, 0.125], ["Zr", "16d", 0.5, 0.5, 0.5], ["S", "32e", 0.2552, 0.2552, 0.2552]], "relaxed_in": "r²SCAN", "starting_structure": "a calculated one from the Alexandria database"}, "values": {"unscreened_plasma_energy_of_free_electrons_eV": null, "lowest_plasmon_eV": null, "interband_onset_eV": null, "reflectance_percent": {"450 nm": 36, "550 nm": 39, "633 nm": 46, "650 nm": 46}, "permittivity_at_633_nm": {"ε1": 3.3, "ε2": 15}, "dip_in_reflectance": {"wavelength_nm": 480, "reflectance_percent": 35}, "interband_ε2": {"0.5 eV": 15, "0.75 eV": 8.7, "1 eV": 9.3, "1.25 eV": 17, "1.5 eV": 15, "2 eV": 14, "3 eV": 9.7, "5 eV": 6.6}, "colour_CIELAB": {"L*": 69, "a*": 6, "b*": 4, "C*": 7}, "sunlight_absorbed_by_an_opaque_piece_percent": 59, "daylight_through_a_10_nm_film_percent": 38, "absorption_of_a_small_sphere_in_water_um2_per_um3": {"400 to 700 nm": 18, "700 to 1350 nm": 4.6}, "mean_interband_ε2_from_800_to_2500_nm": 13}, "ground_state": {"method": "r²SCAN", "program": "dft", "energy_above_hull_meV_per_atom": 49, "magnetic_order": "none"}, "notes_on_the_results": {"notes": ["In this method it is a semimetal, whose few free carriers depend on how the Fermi level is smeared. Their plasma energy comes out about 0.9 eV, which is too rough to count as a value, and the plasmon gets none either.", "Up to 8 eV, the mean ε₂ of the transitions between bands has local peaks of 20 at 1.4 eV, 8.2 at 5.4 eV and 9.1 at 6.7 eV. It is already over 1 at 0.3 eV, the lowest energy that is looked at, so no onset is given.", "Between 0.5 and 5 eV, a small sphere of it in water absorbs with its most prominent peak at 3.43 eV, where its cross-section for each volume is 47 μm² per μm³ and ε is 0.05 + 5.6i. The sphere's plasmon needs ε₁ near −3.5 and a small ε₂.", "The remaining notes are on the crystal's structure and ground state.", "Another structure of this formula, one built by analogy with a form of NiZr₂S₄, in space group Cm, lies 33 meV per atom below the crystal.", "The ground state's bands, in r²SCAN, touch or overlap only slightly, and that functional can close a real gap."]}, "run_times": {"this_property": ["r²SCAN single point with independent-particle optics (14 atoms, 6×6×6 k-mesh, 180 bands, k·p interpolation between the k-points): 48 s on 4 vCPUs (AMD EPYC)."]}}